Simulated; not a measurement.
{"material": "amorphous SiO₂/largely crystalline HfO₂ with an oxide layer of 50% Be and 50% Ra", "family": "dipole layers between amorphous silica and largely crystalline hafnia", "design": {"dopant": "Ra", "codopant": "Be", "share": 50}, "added_cations_1e14_per_cm2": {"Be": 3.63, "Ra": 3.63}, "method": "Learned potentials made this structure. NEP89 quenched the two films, and PET-MAD relaxed them, and then, with every mass set to 25 u, melted the middle of the stack at 5000 K, held it at 3200 K for 4.5 ps, cooled it to 1400 K in 9 ps and then to 100 K, and relaxed it. r²SCAN at 500 eV (PAW, Γ point, dipole correction) then relaxed it for up to 12 steps, towards 0.12 eV/Å. Atoms tagged 0 stayed where the potentials put them, and those tagged 2 moved as one body. The undoped stacks' and crystalline oxides' values were calculated beforehand in the DFT code, with the same PAW files. A threshold shift is the vacuum step of a blank, which is the same stack with a layer of HfO₂, less this stack's.", "check_against_measurements": "This method missed its check: for six elements, differences between mean shifts were 0.32 V off, where 0.25 was allowed and predicting no change gives 0.44. That supports a large change's direction, and not its size. The other quantities are unchecked. No measured shift was compared for Be. No measured shift was compared for Ra.", "limits": "There is no silicon channel, gate metal or fixed charge, and the layer was put at the interface by hand. The potentials have no explicit long-range electrostatics. PET-MAD's energies favour large dipoles more than r²SCAN's do, so it probably exaggerates differences between layers. The slab's free faces can set its gap. The melt's height is fixed by an assumed volume for each oxide, which the added thickness mostly repeats.", "note": "This is one small glass. Its step scatters from glass to glass by 0.6 to 1.2 V, depending on the layer, so only the mean of many is a prediction. A state's shares are as the DFT code divides it among the atoms, and another division would give other shares.", "zero_of_the_shifts": "The blank only adds HfO₂ to HfO₂, which should shift nothing, yet its vacuum step lies 0.26 ± 0.05 V from that of the stack with no layer, for an unknown cause. So the zero of these shifts is unsure by about that much, and those from the blank were mostly more negative than the measured ones.", "threshold_shift_of_all_cells_V": {"mean": -0.628, "standard_error": 0.077, "cells": 128, "mean_from_the_stack_with_no_layer": -0.363}, "r2SCAN": {"vacuum_step_hafnia_less_silica_eV": -1.421, "slab_gap_eV": 3.864, "highest_filled_state_shares": {"O": 0.94, "Si": 0.0, "Hf": 0.06, "Ra": 0.0, "Be": 0.0}, "lowest_empty_state_shares": {"O": 0.48, "Si": 0.01, "Hf": 0.44, "Ra": 0.05, "Be": 0.01}, "threshold_shift_V": -0.223, "largest_force_left_eV_per_angstrom": 0.108, "dopants": {"Be": {"effective_coordination_number": 2.93, "oxygen_bond_angstrom": 1.533, "share_of_its_oxygens_on_Si": 0.7, "share_of_its_oxygens_on_Hf": 0.2}, "Ra": {"effective_coordination_number": 5.72, "oxygen_bond_angstrom": 2.821, "share_of_its_oxygens_on_Si": 0.3, "share_of_its_oxygens_on_Hf": 0.7}}, "Si_O_Si_bridges": 42, "oxygens_on_one_Si": 12, "O_O_bonds": 0}, "structure_from_the_learned_potentials": {"cell_angstrom": [10.5, 10.5, 28.0], "elements": "O Si Si O O Si Si O O Si O O Si O O O O O Si O O O O O O O O O Si O O Si O O O Si Si O O O Si O O O Si O O Si O O Si Si Si O Si O O O O Si O O Si Si Si O Si Si O O O O O O Hf O Hf Hf O O O O Hf Hf O Hf O O O O O O Hf Hf O O Hf Hf O O Hf O O Hf Hf O O O O Hf Hf O O Hf O O Hf O O O O O Hf O O Hf O Hf O Hf O O O O Hf O O O Hf O O O O Hf Ra O O O Be O O Ra O Ra Be O Be Be Ra O", "tags": "0111010000010110100011110101010100000000111101111010001110010101110110011122112221212211122212112211221222211112112111221212121112222212112211211111111111111111", "positions_angstrom": [[0.079, 10.281, 7.412], [1.001, 5.595, 15.016], [7.846, 5.342, 10.644], [1.109, 3.591, 9.576], [1.404, 2.57, 7.208], [6.837, 3.082, 8.896], [5.028, 10.358, 6.777], [2.867, 2.865, 5.098], [10.083, 4.404, 7.432], [9.795, 4.608, 5.821], [2.537, 8.238, 8.181], [10.41, 10.479, 11.964], [1.362, 2.436, 5.587], [2.876, 6.986, 12.074], [5.753, 0.093, 10.975], [9.0, 10.304, 5.253], [8.371, 6.733, 9.994], [5.268, 10.115, 8.356], [1.043, 3.939, 8.008], [8.203, 4.44, 5.469], [0.764, 8.833, 9.978], [5.389, 3.419, 9.687], [2.343, 2.239, 11.607], [0.144, 7.847, 12.304], [4.459, 1.349, 6.473], [3.927, 8.863, 10.432], [0.972, 0.906, 5.197], [8.675, 9.284, 9.25], [0.024, 10.211, 5.775], [1.129, 4.769, 11.833], [4.045, 9.175, 6.244], [4.938, 4.781, 10.414], [6.815, 3.069, 7.252], [0.403, 8.743, 5.254], [2.076, 5.134, 7.614], [9.358, 0.05, 8.465], [3.682, 5.298, 7.835], [0.218, 3.483, 5.06], [10.279, 6.094, 5.371], [7.656, 1.917, 5.134], [7.859, 8.252, 10.216], [2.22, 9.475, 12.228], [9.08, 8.203, 14.515], [3.583, 4.691, 11.333], [0.621, 7.326, 5.994], [4.27, 5.698, 9.279], [10.245, 2.613, 11.671], [5.299, 9.511, 9.841], [7.838, 8.586, 11.804], [2.228, 7.192, 5.783], [2.332, 5.776, 11.181], [4.264, 2.882, 5.944], [7.805, 0.562, 5.998], [8.265, 0.832, 7.544], [9.585, 1.193, 11.222], [7.199, 1.707, 9.546], [7.838, 4.261, 9.445], [6.435, 10.212, 5.994], [4.238, 3.925, 7.202], [3.483, 8.478, 11.937], [4.31, 6.599, 7.082], [1.591, 6.4, 9.87], [3.308, 7.849, 6.792], [1.183, 3.155, 11.134], [1.202, 7.694, 8.886], [9.89, 1.032, 9.642], [7.058, 3.302, 5.682], [0.735, 9.133, 11.584], [6.317, 8.263, 9.738], [5.545, 3.432, 5.065], [0.199, 7.421, 7.578], [8.764, 5.055, 11.941], [4.051, 7.245, 19.322], [6.71, 4.317, 18.631], [4.074, 3.809, 21.414], [0.192, 3.812, 22.889], [10.298, 7.693, 17.526], [0.053, 0.28, 18.147], [5.49, 5.564, 20.931], [2.96, 5.559, 21.126], [2.634, 0.308, 22.937], [6.664, 6.817, 18.666], [6.738, 2.058, 22.515], [1.603, 5.234, 19.215], [8.211, 5.56, 21.126], [6.739, 9.058, 22.515], [1.339, 3.35, 18.728], [4.015, 3.855, 19.342], [8.377, 2.942, 16.954], [7.883, 7.308, 22.938], [5.443, 3.812, 22.886], [5.487, 2.062, 20.929], [3.599, 4.056, 15.845], [1.489, 9.057, 22.516], [1.913, 0.565, 18.943], [9.114, 3.785, 19.282], [1.489, 5.558, 22.517], [4.075, 7.309, 21.416], [8.117, 1.102, 11.855], [2.806, 5.228, 17.585], [1.488, 2.058, 22.514], [0.193, 0.312, 22.888], [10.396, 5.87, 13.848], [9.326, 3.809, 21.414], [9.325, 7.311, 21.415], [0.192, 7.314, 22.891], [0.238, 2.063, 20.931], [0.742, 4.144, 15.661], [8.825, 0.744, 19.134], [2.946, 6.975, 16.657], [8.308, 5.68, 18.64], [2.961, 9.058, 21.126], [5.741, 1.78, 18.125], [10.349, 3.437, 17.385], [7.884, 0.308, 22.937], [10.444, 5.463, 17.982], [3.667, 1.934, 18.628], [3.29, 2.354, 16.759], [2.633, 7.306, 22.939], [2.96, 2.061, 21.125], [4.77, 3.443, 14.462], [8.21, 9.06, 21.126], [6.646, 8.621, 13.429], [2.635, 3.808, 22.94], [0.165, 1.552, 16.728], [9.324, 0.31, 21.413], [2.64, 5.647, 14.824], [7.494, 2.418, 18.727], [4.234, 0.046, 19.287], [4.074, 0.31, 21.414], [5.442, 0.313, 22.887], [0.24, 5.564, 20.932], [8.211, 2.06, 21.125], [5.442, 7.312, 22.89], [2.76, 9.158, 18.798], [0.239, 9.062, 20.93], [8.585, 6.581, 16.704], [6.806, 7.128, 14.72], [6.739, 5.558, 22.516], [5.489, 9.062, 20.932], [9.299, 7.343, 19.3], [4.887, 5.548, 16.547], [7.885, 3.808, 22.939], [5.102, 5.584, 18.692], [4.234, 1.339, 12.913], [1.188, 9.253, 17.415], [4.667, 8.7, 12.995], [6.794, 10.206, 14.435], [6.997, 0.981, 10.808], [1.688, 7.246, 18.513], [3.798, 8.66, 17.114], [7.055, 4.525, 14.918], [0.974, 6.983, 15.905], [9.23, 0.34, 14.682], [8.149, 7.393, 15.441], [9.238, 9.388, 17.227], [10.177, 5.235, 12.415], [9.978, 7.462, 13.576], [6.588, 9.354, 18.336], [6.246, 5.408, 11.183]]}, "structure_after_r2SCAN": {"cell_angstrom": [10.5, 10.5, 28.0], "elements": "O Si Si O O Si Si O O Si O O Si O O O O O Si O O O O O O O O O Si O O Si O O O Si Si O O O Si O O O Si O O Si O O Si Si Si O Si O O O O Si O O Si Si Si O Si Si O O O O O O Hf O Hf Hf O O O O Hf Hf O Hf O O O O O O Hf Hf O O Hf Hf O O Hf O O Hf Hf O O O O Hf Hf O O Hf O O Hf O O O O O Hf O O Hf O Hf O Hf O O O O Hf O O O Hf O O O O Hf Ra O O O Be O O Ra O Ra Be O Be Be Ra O", "tags": "0111010000010110100011110101010100000000111101111010001110010101110110011122112221212211122212112211221222211112112111221212121112222212112211211111111111111111", "positions_angstrom": [[0.079, 10.281, 7.412], [0.654, 5.54, 14.95], [7.8, 5.34, 10.558], [1.161, 3.585, 9.572], [1.404, 2.57, 7.208], [6.779, 3.061, 8.89], [5.028, 10.358, 6.777], [2.867, 2.865, 5.098], [10.083, 4.404, 7.432], [9.795, 4.608, 5.821], [2.537, 8.238, 8.181], [10.405, 10.572, 11.914], [1.362, 2.436, 5.587], [2.772, 7.031, 12.103], [5.748, 0.014, 10.988], [9.0, 10.304, 5.253], [8.369, 6.714, 9.909], [5.268, 10.115, 8.356], [1.043, 3.939, 8.008], [8.203, 4.44, 5.469], [0.751, 8.866, 9.956], [5.345, 3.437, 9.672], [2.359, 2.305, 11.716], [0.093, 8.001, 12.343], [4.459, 1.349, 6.473], [3.932, 8.77, 10.388], [0.972, 0.906, 5.197], [8.688, 9.277, 9.225], [0.024, 10.211, 5.775], [1.078, 4.805, 11.798], [4.045, 9.175, 6.244], [4.894, 4.793, 10.408], [6.815, 3.069, 7.252], [0.403, 8.743, 5.254], [2.076, 5.134, 7.614], [9.358, 0.05, 8.465], [3.682, 5.298, 7.835], [0.218, 3.483, 5.06], [10.279, 6.094, 5.371], [7.656, 1.917, 5.134], [7.845, 8.228, 10.147], [2.218, 9.549, 12.15], [8.772, 8.178, 14.373], [3.556, 4.756, 11.339], [0.621, 7.326, 5.994], [4.246, 5.713, 9.269], [10.234, 2.674, 11.632], [5.29, 9.47, 9.826], [7.806, 8.549, 11.726], [2.228, 7.192, 5.783], [2.289, 5.809, 11.196], [4.264, 2.882, 5.944], [7.805, 0.562, 5.998], [8.265, 0.832, 7.544], [9.562, 1.269, 11.18], [7.103, 1.671, 9.523], [7.802, 4.233, 9.394], [6.435, 10.212, 5.994], [4.238, 3.925, 7.202], [3.438, 8.491, 11.899], [4.31, 6.599, 7.082], [1.56, 6.424, 9.869], [3.308, 7.849, 6.792], [1.211, 3.178, 11.15], [1.194, 7.713, 8.886], [9.855, 1.081, 9.605], [7.058, 3.302, 5.682], [0.716, 9.217, 11.554], [6.317, 8.234, 9.641], [5.545, 3.432, 5.065], [0.199, 7.421, 7.578], [8.694, 5.012, 11.851], [3.73, 7.371, 19.216], [6.385, 4.457, 18.88], [3.71, 3.968, 21.318], [-0.172, 3.971, 22.792], [9.995, 7.696, 17.405], [-0.464, 0.275, 18.036], [5.126, 5.723, 20.835], [2.596, 5.718, 21.03], [2.27, 0.467, 22.84], [6.415, 6.955, 18.476], [6.374, 2.217, 22.418], [1.394, 5.264, 19.075], [7.847, 5.718, 21.03], [6.375, 9.216, 22.418], [1.058, 3.334, 18.626], [3.508, 4.1, 19.232], [7.923, 3.237, 16.955], [7.519, 7.466, 22.842], [5.079, 3.971, 22.79], [5.123, 2.221, 20.833], [3.541, 4.143, 15.746], [1.125, 9.215, 22.42], [1.432, 0.672, 18.771], [8.814, 3.872, 19.224], [1.125, 5.717, 22.421], [3.712, 7.468, 21.319], [8.094, 1.188, 11.818], [2.254, 5.212, 17.301], [1.125, 2.217, 22.418], [-0.171, 0.471, 22.792], [10.185, 5.935, 13.69], [8.962, 3.968, 21.318], [8.961, 7.469, 21.318], [-0.172, 7.472, 22.794], [-0.126, 2.222, 20.835], [-0.061, 4.243, 15.558], [8.363, 0.845, 19.041], [2.669, 7.032, 16.611], [8.027, 5.753, 18.543], [2.597, 9.217, 21.03], [5.292, 2.015, 18.044], [9.941, 3.486, 17.366], [7.52, 0.466, 22.841], [10.147, 5.515, 17.956], [3.03, 2.126, 18.52], [2.916, 2.491, 16.594], [2.27, 7.465, 22.843], [2.596, 2.22, 21.029], [4.835, 3.497, 14.498], [7.846, 9.218, 21.03], [6.585, 8.615, 13.346], [2.271, 3.967, 22.844], [-0.362, 1.594, 16.664], [8.96, 0.469, 21.317], [2.248, 5.307, 14.67], [7.026, 2.565, 18.676], [3.76, 0.265, 19.196], [3.71, 0.468, 21.317], [5.078, 0.472, 22.791], [-0.124, 5.722, 20.836], [7.847, 2.219, 21.028], [5.078, 7.471, 22.794], [2.368, 9.3, 18.679], [-0.125, 9.221, 20.834], [8.356, 6.579, 16.58], [6.548, 7.094, 14.628], [6.375, 5.717, 22.42], [5.125, 9.221, 20.835], [8.993, 7.432, 19.193], [4.466, 5.817, 16.593], [7.521, 3.967, 22.843], [4.884, 5.782, 18.672], [4.199, 1.175, 13.177], [0.79, 9.306, 17.325], [4.59, 8.717, 12.972], [6.632, 10.276, 14.241], [6.948, 0.957, 10.804], [1.41, 7.305, 18.408], [3.41, 8.808, 17.034], [7.226, 4.508, 14.492], [0.745, 6.985, 15.761], [9.14, 0.321, 14.505], [7.866, 7.373, 15.355], [8.849, 9.384, 17.084], [10.106, 5.226, 12.309], [9.781, 7.498, 13.481], [6.147, 9.536, 18.211], [6.219, 5.44, 11.119]]}, "run_times": ["melt and quench of 2 cells with the learned potential PET-MAD, 64 runs (160 atoms): 2,158 to 6,108 s each on 4 vCPUs (AMD EPYC, Intel Xeon).", "r²SCAN relaxation, 128 runs (160 atoms): 242 to 1,417 s each on 16 vCPUs (AMD EPYC, Intel Xeon).", "HSE06 single point, 4 runs (160 atoms): 644 to 973 s each on 16 vCPUs (AMD EPYC, Intel Xeon)."]}